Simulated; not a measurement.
{"formula": "RbCaIBr2", "space_group": "P4mm", "property": "band gap", "method": {"name": "HSE06, without phonons or spin–orbit coupling, but for the values that name the coupling", "program": "dft"}, "notes": ["The change that spin–orbit coupling makes to the gap is from HSE06 made self-consistent with it."], "structure": {"cell": {"a": 5.627, "c": 6.216}, "sites": [["Rb", "1a", 0, 0, 0], ["Ca", "1b", 0.5, 0.5, 0.4], ["I", "1b", 0.5, 0.5, 0.8943], ["Br", "2c", 0.5, 0, 0.3755]], "relaxed_in": "r²SCAN+rVV10", "starting_structure": "a calculated one, made by putting other elements into a structure from the Materials Project or the Crystallography Open Database and relaxing it with the learned potential PET-OMat"}, "values": {"band_gap_eV": 5.09, "gap_type": "indirect", "valence_top_at": "A", "conduction_bottom_at": "Γ", "least_direct_gap_eV": 5.28, "least_direct_gap_at": "Γ", "band_gap_with_spin_orbit_eV": 4.85, "least_direct_gap_with_spin_orbit_eV": 5.01}, "ground_state": {"method": "r²SCAN+rVV10", "program": "dft", "energy_above_hull_meV_per_atom": 46, "band_gap_eV": 4.58, "band_gap_with_spin_orbit_eV": 4.37, "magnetic_order": "none"}, "notes_on_the_results": {"on_the_method": {"known_error": "In our tests on ten ionic halides to which it gave 4 to 6 eV, HSE06 was 1.1 to 2.6 eV narrower than the measured band gap."}}, "run_times": {"this_property": ["HSE06 single point with band energies, 2 runs (5 atoms, bands at 1 k-point): 6 s (32 k-points) and 8 s (3×3×3 k-mesh) on 16 vCPUs (AMD EPYC).", "HSE06+SOC single point with band energies (5 atoms, 3×3×3 k-mesh, bands at 1 k-point): 34 s on 16 vCPUs (AMD EPYC).", "Together these used 13 vCPU-minutes."]}}